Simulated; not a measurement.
{"formula": "Ba2AgSbO6", "space_group": "I4/m", "property": "Seebeck coefficient against doping and temperature", "of": {"carriers": "electrons"}, "method": {"name": "Boltzmann equation at a constant relaxation time, on r²SCAN's bands with spin–orbit coupling", "program": "The DFT code and BoltzTraP2 26.3.1", "known_error": "In our tests on 18 doped crystals with gaps under 1 eV in r²SCAN, it missed 76 measured coefficients by 24 μV/K in the median, and nine in ten by under 100."}, "notes": ["BoltzTraP2 interpolated the bands from 270 k-points that symmetry leaves distinct, and misses further points near the edges by about 1 meV.", "Each mass is that of one parabolic band with as many electrons and the same conductivity or Seebeck coefficient. Those are of the electrons alone, and count the undoped crystal's own among them.", "The values without an axis are for grains of all orientations side by side.", "While one sign of carrier conducts, the coefficient depends on how the relaxation time changes with energy, and not on its length. The second set of values has scattering in proportion to the density of states, which in doped crystals missed measurements by more, nearly always falling short, and sometimes had the wrong sign.", "Doping only moves the Fermi level in the static crystal's bands, which is crude at 10²¹ per cm³. Phonon drag and polarons are left out, and whether the crystal can be so doped or so heated isn't calculated.", "The remaining notes are on the crystal's structure and ground state.", "In our tests on oxides and fluorides of Cu or Ag that is beyond divalent, the gap in r²SCAN was typically 45 to 65% narrower than HSE06's, which may itself be too wide."], "caution": "Some of these results are doubtful; see the notes after them.", "values": {"net_doping_per_cm3": [1e+18, 1e+19, 1e+20, 1e+21], "seebeck_coefficient_microvolt_per_K": {"300 K": [-778, -580, -382, -186], "600 K": [-789, -623, -425, -224], "900 K": [-240, -457, -437, -239]}, "seebeck_coefficient_with_scattering_by_density_of_states_microvolt_per_K": {"300 K": [-769, -571, -374, -193], "600 K": [-842, -668, -470, -275], "900 K": [-507, -602, -497, -299]}, "seebeck_coefficient_by_axis_microvolt_per_K": {"a": {"300 K": [-800, -601, -403, -206], "600 K": [-811, -638, -440, -238], "900 K": [-321, -500, -449, -249]}, "c": {"300 K": [-729, -531, -332, -128], "600 K": [-698, -558, -360, -154], "900 K": [86, -231, -362, -163]}}, "conductivity_over_relaxation_time_1e18_per_ohm_m_s": {"300 K": [0.01, 0.1, 1.0, 9.9], "600 K": [0.0096, 0.092, 0.92, 9.0], "900 K": [0.088, 0.13, 0.86, 8.4]}, "conductivity_over_relaxation_time_by_axis_1e18_per_ohm_m_s": {"a": {"300 K": [0.011, 0.11, 1.1, 11], "600 K": [0.012, 0.11, 1.1, 11], "900 K": [0.11, 0.16, 1.1, 11]}, "c": {"300 K": [0.0091, 0.091, 0.89, 7.5], "600 K": [0.0055, 0.052, 0.51, 4.4], "900 K": [0.052, 0.062, 0.35, 3.0]}}, "undoped_seebeck_coefficient_microvolt_per_K": {"600 K": -226, "900 K": -200}, "undoped_seebeck_coefficient_with_scattering_by_density_of_states_microvolt_per_K": {"600 K": -436, "900 K": -483}, "undoped_seebeck_coefficient_by_axis_microvolt_per_K": {"a": {"600 K": -345, "900 K": -284}, "c": {"600 K": 120, "900 K": 129}}, "undoped_conductivity_over_relaxation_time_1e18_per_ohm_m_s": {"600 K": 0.0024, "900 K": 0.086}, "undoped_conductivity_over_relaxation_time_by_axis_1e18_per_ohm_m_s": {"a": {"600 K": 0.0027, "900 K": 0.1}, "c": {"600 K": 0.0019, "900 K": 0.053}}, "undoped_carriers_of_each_sign_per_cm3": {"600 K": 1.6e+17, "900 K": 6.6e+18}, "fermi_level_above_the_conduction_band_bottom_eV": {"300 K": [-0.18, -0.12, -0.06, 0.01], "600 K": [-0.39, -0.28, -0.16, -0.03], "900 K": [-0.47, -0.42, -0.26, -0.07]}, "conductivity_mass_in_electron_masses": {"300 K": [2.8, 2.8, 2.8, 2.9], "600 K": [3.1, 3.1, 3.1, 3.1], "900 K": [3.3, 3.3, 3.3, 3.4]}, "seebeck_mass_in_electron_masses": {"300 K": [9.1, 9.1, 9.0, 8.5], "600 K": [6.4, 6.4, 6.3, 5.9], "900 K": [4.8, 4.8, 4.8, 4.5]}, "highest_power_factor_over_relaxation_time_1e10_W_per_m_K2_s": {"300 K": 34, "600 K": 45, "900 K": 48}, "doping_at_that_power_factor_per_cm3": {"300 K": 1e+21, "600 K": 1e+21, "900 K": 1e+21}, "seebeck_coefficient_at_that_power_factor_microvolt_per_K": {"300 K": -186, "600 K": -224, "900 K": -239}, "gap_of_these_bands_eV": 0.97}, "structure": {"cell": {"a": 5.629, "c": 9.213}, "sites": [["Ag", "2a", 0, 0, 0], ["Ba", "4d", 0, 0.5, 0.25], ["Sb", "2b", 0, 0, 0.5], ["O", "4e", 0, 0, 0.2896], ["O", "8h", 0.201, 0.2992, 0]], "relaxed_in": "r²SCAN", "starting_structure": "a calculated one from the Alexandria database"}, "ground_state": {"method": "r²SCAN", "program": "dft", "energy_above_hull_meV_per_atom": 28, "magnetic_order": "none"}, "notes_on_the_results": {"notes": ["The undoped crystal's own electrons and holes change the coefficient by 10 μV/K or more up to 10¹⁸ per cm³ at 600 K and up to 10¹⁹ at 900 K, and the second set's often at heavier doping and lower temperature too. Those values hang on the gap, and on giving electrons and holes the same relaxation time. r²SCAN usually makes a gap too narrow. HSE06 gives these bands a gap of 1.86 eV.", "The bands have a gap of 0.97 eV, against a gap of 1.00 eV without spin–orbit coupling.", "Within 0.3 eV of their bottom, the conduction bands have minima at a point near k = (0.49, 0.26, 0.51) (2 valleys). Here k is in the reciprocal axes of the conventional cell. Valleys with a barrier of under 15 meV between them count as one.", "The undoped values hang on the gap, and the coefficient above all on the assumption that electrons and holes have the same relaxation time. At 300 K the gap is too wide for the sums to give them.", "The highest power factor is sought among the dopings of 10¹⁷ to 10²¹ per cm³ that give the coefficient the carriers' own sign, and leave the Fermi level within 0.5 eV of the gap. At 300, 600 and 900 K it is still rising at one of those limits."]}, "run_times": {"this_property": ["r²SCAN+SOC single point with band energies, 3 runs (10 atoms, 4×4×4 k-mesh): from 10 s (bands at 39 k-points) to 33 s (bands at 232 k-points) on 16 vCPUs (AMD EPYC), summing to 54 s.", "BoltzTraP2, band interpolation and Boltzmann transport (10 atoms, 13 bands, 270 irreducible k-points): 10 s on 4 vCPUs (Intel Xeon).", "BoltzTraP2, band interpolation and search for valleys (10 atoms, 13 bands, 270 irreducible k-points): 3 s on 4 vCPUs (Intel Xeon).", "Together these used 15 vCPU-minutes."]}}